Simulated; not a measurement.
{"formula": "Sr3Th2ZrP6", "space_group": "C2/m", "property": "relaxed structure and formation energy", "method": {"name": "r²SCAN+rVV10", "program": "our DFT code"}, "notes": ["A learned potential took the relaxation's first steps, and DFT finished it. No distortion of lower symmetry was looked for, except any that an order of spins or orbitals brings, so the crystal may be unstable against one.", "The values with spin–orbit coupling rest on a further run, with no atom moved. All the others leave it out. In our tests on ThN and ThTe, the coupling raised the formation energy by 0.01 eV per atom in our DFT code, but by 0.06 and 0.03 in VASP.", "The hull is built from a list of measured and predicted phases of these elements, in the same method. Most of those were relaxed by a learned potential and then loosely by DFT, which in a few left the potential's cell as it was.", "In our tests the cohesive energies of 22 transition metals missed by 0.4 eV per atom on average, and a compound carries its elements' errors in proportion.", "In our tests the cohesive energies of Th to Cm missed by up to 1 eV per atom.", "A label such as Sr1 counts that element's sites, in the structure's order.", "Our list of phases has no other structure of this formula, so none was compared.", "Thorium has no stable isotope, so this crystal is radioactive."], "caution": "Some of these results are doubtful; see the notes after them.", "values": {"formation_energy_eV_per_atom": -1.541, "energy_above_hull_meV_per_atom": 24, "cohesive_energy_eV_per_atom": 5.36, "band_gap_eV": 0.32, "gap_is_direct": false, "least_direct_gap_eV": 0.7, "density_g_per_cm3": 5.35, "volume_Å3_per_atom": 25.98, "magnetic_order": "none", "formation_energy_with_spin_orbit_eV_per_atom": -1.543, "band_gap_with_spin_orbit_eV": 0.27, "least_direct_gap_with_spin_orbit_eV": 0.61, "dimensions_of_bonding": 3, "is_polar": false, "nearest_neighbours_Å": {"Zr–P": 2.75, "Th–P": 2.89, "Sr–P": 3.05}, "neighbours": {"Sr1": "6 P (4 at 3.05 and 2 at 3.18 Å) [SrP₆ octahedron, angles 81 to 99°]", "Sr2": "6 P (2 at 3.05, 2 at 3.06 and 2 at 3.16 Å) [SrP₆ octahedron, angles 81 to 97°]", "Th": "6 P at 2.89 Å [ThP₆ octahedron, angles 83 to 95°]", "Zr": "6 P at 2.75 Å [ZrP₆ octahedron]", "P1": "1 Zr at 2.75 Å, 2 Th at 2.89 Å and 3 Sr (2 at 3.06 and 1 at 3.18 Å)", "P2": "1 Zr at 2.75 Å, 2 Th at 2.89 Å and 3 Sr (2 at 3.05 and 1 at 3.16 Å)"}, "lowest_mixture_of_other_formulas": [{"formula": "SrThP2", "space_group": "R-3m", "share_of_atoms": 0.667, "formation_energy_eV_per_atom": -1.625, "structure_is_from": "Alexandria"}, {"formula": "SrZrP2", "space_group": "R-3m", "share_of_atoms": 0.333, "formation_energy_eV_per_atom": -1.444, "structure_is_from": "Alexandria"}], "energy_above_that_mixture_meV_per_atom": 24}, "structure": {"cell": {"a": 7.19, "b": 12.456, "c": 7.364, "beta": 109.05}, "sites": [["Sr", "2a", 0, 0, 0], ["Sr", "4g", 0, 0.3318, 0], ["Th", "4h", 0, 0.1664, 0.5], ["Zr", "2d", 0, 0.5, 0.5], ["P", "4i", 0.2558, 0, 0.7199], ["P", "8j", 0.2323, 0.341, 0.72]], "relaxed_in": "r²SCAN+rVV10", "before_relaxation": {"source": "a calculated one from the Alexandria database", "space_group": "C2/m", "cell": {"a": 7.207, "b": 12.485, "c": 7.388, "beta": 109.03}, "sites": [["Sr", "2a", 0, 0, 0], ["Sr", "4g", 0, 0.332, 0], ["Th", "4h", 0, 0.1664, 0.5], ["Zr", "2d", 0, 0.5, 0.5], ["P", "4i", 0.2549, 0, 0.719], ["P", "8j", 0.2323, 0.3407, 0.719]]}}, "notes_on_the_results": {"notes": ["With a gap as narrow as this crystal's, r²SCAN+rVV10 can put the wrong valley lowest, as it does in Ge.", "Through its 6 P, each Sr shares edges with 6 Sr, 4 Th and 2 Zr, and corners with 4 Th and 2 Zr. Through its 6 P, Th shares edges with 6 Sr, 3 Th and 3 Zr, and corners with 6 Sr. Through its 6 P, Zr shares edges with 6 Sr and 6 Th, and corners with 6 Sr.", "The formation energy is relative to fcc Sr (ferromagnetic in r²SCAN+rVV10, unlike the real metal; the moments lower that metal by about 8 meV per Sr atom), fcc Th, ω-Zr (lower in r²SCAN+rVV10 than its usual form) and black P (measured enthalpies usually start from red P or else from white P, which lies higher).", "No moments survive from a start with parallel spins.", "The band gap is indirect, from Γ to the zone-boundary point k = (0, 1, 0). The least direct gap lies at the zone-boundary point k = (0.5, 0.5, −0.5). Here k is in the reciprocal axes of the conventional cell.", "In r²SCAN+rVV10, a gap as narrow as this crystal's is often half the real one, or less."], "on_the_method": {"known_error": "On compounds with a large volume per atom in our tests, it missed measured formation enthalpies by 0.06 eV per atom and volumes by 1.7% on average. Its competing phases and elements may have used any of our builds. Put on one zero, their energies agreed within 0.13 meV per atom in nine of ten, but about one magnetic run in fifty ended in another state."}}, "run_times": {"relaxation_and_ground_state": ["The learned potential PET-MAD, first guess at the structure, which DFT may not use (12 atoms): 8 s on 4 vCPUs (AMD EPYC).", "Our DFT code, r²SCAN+rVV10 single point, 4 runs (12 atoms): from 11 s (36 k-points, light settings) to 27 s (40 k-points, spin-polarised) on 4 vCPUs (Intel Xeon), summing to 68 s.", "Our DFT code, r²SCAN+rVV10 single point, 2 runs (12 atoms): 12 s (192 k-points) and 15 s (135 k-points) on 16 vCPUs (Intel Xeon).", "Our DFT code, r²SCAN+rVV10 relaxation (12 atoms, 4×4×4 k-mesh, 4 steps): 13 s on 16 vCPUs (Intel Xeon).", "Our DFT code, r²SCAN+rVV10 single point with band energies, 4 runs (12 atoms, 80 k-points): from 9 s (bands at 28 k-points) to 17 s (bands at 151 k-points) on 16 vCPUs (Intel Xeon), summing to 52 s.", "Our DFT code, r²SCAN+rVV10+SOC single point with band energies (12 atoms, 36 k-points, bands at 11 k-points): 14 s on 16 vCPUs (Intel Xeon).", "Together these used 33 vCPU-minutes."]}}